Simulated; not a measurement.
{"film": "amorphous In–Ga–Zn oxide (In:Ga:Zn = 1:1:2)", "defect": "an oxygen vacancy", "method": "Plane-wave PAW DFT in VASP 6.6.1, with the potentials In_d, Ga_d_GW, Zn, O and H, at 450 eV, in a periodic amorphous cell of about 72 metal atoms, made self-consistent at the one k-point (¼, ¼, ¼). Each run begins with a rough one in PBEsol, which in a charged cell gives a BRMIX warning, as it starts from neutral atoms. Every run is a single point at a structure that r²SCAN relaxed in our DFT code, in a cell that a learned potential had quenched. A defect's structure is a minimum from a search about one site. It needn't be the lowest there, nor its charge the stable one. The cell has one defect for about 100 O, and a uniform background cancels any charge. Its O are matched to the perfect film's by the least movement, which also names any vacant site, and a distance from the defect is from the nearest of that site and its H. r²SCAN and LAK are meta-GGAs, and HSE06 is a screened hybrid. A shift is a core electron's binding energy, as XPS sees it, less its element's mean in the perfect cell. An initial-state shift has no hole, and is that of the depth of r²SCAN's 1s level, for the metals too. A shift with the hole comes from the cost in total energy of taking an electron from one atom's O 1s, In 3d, Ga 2p or Zn 2p shell and out of the cell, while the valence electrons relax, without spin, and the atoms and the other core electrons are held. That cost less the 1s level's depth is set against its mean over eight O, or two atoms of that metal, drawn at random from the perfect cell, and the difference is added to the initial-state shift. A defect's cell is aligned with the perfect one on the levels of the half of the atoms that lie furthest from the defect. The atoms described are any hydroxyl's O, the nearest metal to any H on metal and, where electrons are trapped, the nearby metal or pair of metals whose spheres gain most s electrons in r²SCAN. Beside an H, those must also match the metals that hold the electrons in our DFT code. If that leaves no O or no metal, the most changed one is added, which is that within 4 Å whose 1s level the defect moves most, up or down. In, Ga and Zn count as bonded to O within 2.65, 2.35 and 2.5 Å, and to H within 2.45, 2.2 and 2.25, and H to O within 1.3.", "film's_making": "The film is modelled by 8 cubic, periodic and stoichiometric cells of 162 atoms, with no surface and no hydrogen of their own. A learned potential cooled each from a melt, at 30 K/ps from 1,900 to 700 K, at no pressure. Most compositions were cooled more slowly, but those like this one then tend to crystallise. r²SCAN relaxed the cells to zero pressure, though a cube keeps a shear stress of about 1 GPa, and aged them: it put a vacancy (neutral, and +2) or a proton at each O, or a hydride beside each metal atom, relaxed, undid that and relaxed again, and kept any form that was over 0.04 eV lower with no O–O or metal–metal bond. A wider search can still find lower ones. A sputtered or ALD film isn't made so, and its structure may differ.", "known_errors": "An initial-state shift can have the wrong sign beside a defect: in our first 450 or so defects, r²SCAN's hole added 0.4 to 1.0 eV at a hydroxyl, and took 0.3 to 1.0 eV from a metal with trapped electrons, 0.2 ± 0.1 from a hydride's metal and 0.1 ± 0.2 from an O beside a vacancy. Beside a charged defect that was alone, with no free carriers, the shifts would be roughly 0.2 eV higher for each positive charge and lower for each negative one, which can be 100% of them, and that isn't added. The few drawn atoms leave the zero of the shifts with a hole unsure by about 0.04 eV, or 8% of a shift of 0.5 eV. In five defects' cells, a cutoff of 600 eV or four k-points moved r²SCAN's shifts by at most 0.01 eV, or 2% of their mean size. Between gases, such shifts were within about 5% of those of PySCF with all electrons, though each metal had only two or three gases. No larger cell was tried, and no second code has repeated a film.", "lab_check": "Against hydroxyls' measured O 1s shifts in eight crystalline hydroxides and oxyhydroxides, r²SCAN's were 14% (0.16 eV) off on average, mostly too small, which passes our bar of 25%. LAK's and HSE06's were 12% off. In amorphous InGaZnO₄, ZnGa₂O₄ and ZnAl₂O₄, seven separations of O 1s from a metal's line, less the same in that metal's own oxide, were 92% (0.23 eV) off in r²SCAN, which misses that bar, though the sources themselves scatter by 0.1 to 0.3 eV. The shifts of metal–metal bonds in GaSe and InSe had the right sign and were 33% too small, but are too few for a test. No shift at a vacancy or a hydride was checked.", "series": "XPS shifts: oxygen vacancies in amorphous In–Ga–Zn oxide (In:Ga:Zn = 1:1:2)", "cell": {"name": "cell 1, site 112", "atoms_with_no_defect": "In18 Ga18 Zn36 O90", "side_Å": 12.81, "film's_density_g/cm³": 5.67}, "charge": "0", "metals_about_the_vacant_site_in_the_perfect_film": "In2Ga", "atoms_within_4_Å_of_the_defect_or_described_below,_by_their_numbers_in_this_cell,_xyz_in_Å": "the vacant site: 0.00 0.00 0.00; In 13: -0.97 -0.09 1.76; In 5: 0.47 -2.33 0.54; Ga 20: 1.09 2.35 0.06; O 160: 1.84 1.36 -1.23; O 88: 0.30 2.06 1.71; O 97: 2.36 -1.75 -0.16; O 153: -1.33 -2.67 -0.53; Zn 36: 3.01 -0.13 -0.80; O 150: -2.36 1.48 -1.95; O 140: -0.32 3.34 -0.61; O 152: -2.12 1.65 2.66; In 7: -1.64 3.18 1.25; O 110: -2.65 -1.58 2.27; O 85: -0.49 -0.45 3.80; O 119: 0.55 -3.00 2.56", "about_this_form": ["In r²SCAN this form's highest filled level lies 0.3 to 0.7 eV under the conduction edge. "], "atoms": [{"line": "O 1s of atom 152", "is": "the most changed O within 4 Å", "neighbours_(and_how_many_O_each_metal_has)": "Zn at 1.94 Å (4 O), In at 2.13 Å (5 O), In at 2.27 Å (4 O), In at 2.38 Å (5 O)", "from_the_defect_Å": 3.78, "in_the_perfect_film": "Zn at 1.90 Å (4 O), In at 2.10 Å (6 O), In at 2.21 Å (6 O)", "moved_from_there_Å": 0.63, "initial-state_shift_in_r²SCAN_eV": 0.33, "of_which_the_change_from_the_perfect_film_eV": 0.62, "shift_with_the_hole_eV": {"r²SCAN": -0.1, "LAK": -0.11, "HSE06": -0.08}}, {"line": "In 3d of atom 13", "is": "a metal with a share of the trapped electrons", "neighbours": "O at 2.14, 2.27, 2.31 and 2.50 Å; nearest metal In at 2.93 Å", "from_the_defect_Å": 2.01, "in_the_perfect_film": "O at 2.09, 2.13, 2.21, 2.26, 2.26 and 2.31 Å; nearest metal Zn at 2.98 Å", "moved_from_there_Å": 0.37, "s_electrons_gained_in_r²SCAN": 0.24, "initial-state_shift_in_r²SCAN_eV": 0.31, "of_which_the_change_from_the_perfect_film_eV": 0.47, "shift_with_the_hole_eV": {"r²SCAN": -0.43, "LAK": -0.39, "HSE06": -0.46}}, {"line": "In 3d of atom 5", "is": "a metal with a share of the trapped electrons", "neighbours": "O at 2.10, 2.10, 2.12 and 2.13 Å; nearest metal In at 2.93 Å", "from_the_defect_Å": 2.44, "in_the_perfect_film": "O at 2.05, 2.09, 2.13, 2.13 and 2.20 Å; nearest metal Zn at 3.18 Å", "moved_from_there_Å": 0.63, "s_electrons_gained_in_r²SCAN": 0.05, "initial-state_shift_in_r²SCAN_eV": -0.23, "of_which_the_change_from_the_perfect_film_eV": 0.27, "shift_with_the_hole_eV": {"r²SCAN": -0.76, "LAK": -0.82, "HSE06": -0.78}}], "other_atoms_within_4_Å": {"columns": "the atom (and its neighbours), its distance from the defect in Å, its initial-state shift in r²SCAN, and the change in that from the perfect film, in eV", "rows": ["Ga 20 (4 O) 2.59 0.65 0.49", "O 160 (Ga2Zn) 2.60 0.55 0.34", "O 88 (In2GaZn) 2.70 0.62 0.37", "O 97 (InZn2, was InZn3) 2.95 -0.22 -0.52", "O 153 (In2Zn) 3.03 -0.59 -0.11", "Zn 36 (4 O) 3.12 -0.13 -0.03", "O 150 (GaZn2) 3.40 -0.12 0.16", "O 140 (InGa2Zn) 3.41 0.73 0.14", "In 7 (5 O, was 6 O) 3.79 0.60 0.29", "O 110 (InZn3) 3.83 0.06 -0.29", "O 85 (In2Zn2) 3.86 -0.05 -0.05", "O 119 (InGaZn, was In2Zn) 3.98 -0.74 0.10"]}, "initial-state_shifts_in_r²SCAN_of_the_cell's_89_O": {"mean_change_from_the_perfect_film_of_the_10_within_4_Å_eV": 0.08, "greatest_eV": {"here": 0.9, "at_the_same_sites_in_the_perfect_film": 0.79}, "number_over_+0.8_eV": {"here": 2, "at_the_same_sites_in_the_perfect_film": 0}}, "mean_seconds_for_one_hole_on_16_vCPUs,_with_the_last_two_starting_from_r²SCAN's_orbitals": {"the start in PBEsol": 228, "r²SCAN": 330, "LAK": 484, "HSE06": 2046}, "run_times": ["r²SCAN ground state, with core levels and field gradients, in VASP, 2 runs (161 to 162 atoms): 581 to 640 s each on 16 vCPUs (AMD EPYC, Intel Xeon).", "single points with a core hole in r²SCAN, then LAK, then HSE06, in VASP, 3 runs (161 atoms): 3,081 to 3,103 s each on 16 vCPUs (Intel Xeon).", "LAK ground state, with core levels and field gradients, in VASP (161 atoms): 615 s on 16 vCPUs (Intel Xeon).", "HSE06 ground state, with core levels and field gradients, in VASP (161 atoms): 2,406 s on 16 vCPUs (Intel Xeon)."]}